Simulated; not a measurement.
{"formula": "Lu5Ir2", "space_group": "C2/c", "property": "Bader charges", "method": {"name": "r²SCAN, with Bader's analysis of the density", "program": "our DFT code", "known_error": "In our tests on over 100 crystals, our DFT code's and VASP's mean charges of an element differed by 0.01 e in the median, and by about 0.3 e at most, in perchlorates, where our DFT code's match a calculation with all the electrons."}, "notes": ["Sites are numbered by element in the order of the structure's list, and are given only where an element's atoms differ by 0.05 e or more.", "A Bader charge is not an oxidation state: in a salt it's usually smaller, and in an alloy it also counts how the atoms share the space.", "Our own script averages the atoms' charges, and gives any maximum of the density on a bond between two like atoms of a non-metal or metalloid to those atoms.", "Electrons between the atoms, as in an electride, count as an atom's unless the density has a maximum there.", "The values leave out spin–orbit coupling."], "structure": {"cell": {"a": 15.126, "b": 6.372, "c": 7.064, "beta": 97.03}, "sites": [["Lu", "4e", 0, 0.0706, 0.25], ["Lu", "8f", 0.0908, 0.3773, 0.9201], ["Lu", "8f", 0.2212, 0.0646, 0.3186], ["Ir", "8f", 0.1087, 0.2195, 0.5715]], "relaxed_in": "r²SCAN", "starting_structure": "a measured one from the Crystallography Open Database"}, "values": {"mean_charges_e": {"Lu": 1.22, "Ir": -3.05}, "charges_of_unlike_sites_e": {"Lu1": 1.36, "Lu2": 1.27, "Lu3": 1.1}, "mean_basin_volumes_Å3": {"Lu": 19.2, "Ir": 36.5}}, "ground_state": {"method": "r²SCAN", "program": "our DFT code", "energy_above_hull_meV_per_atom": 0, "magnetic_order": "none"}, "run_times": {"this_property": ["Our DFT code, r²SCAN single point with Bader charges (14 atoms, 288 k-points): 55 s on 16 vCPUs (AMD EPYC)."]}}